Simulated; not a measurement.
{"material": "amorphous SiO₂/largely crystalline HfO₂ with an oxide layer of 75% Te and 25% Zr", "family": "dipole layers between amorphous silica and largely crystalline hafnia", "design": {"dopant": "Te", "codopant": "Zr", "share": 25}, "added_cations_1e14_per_cm2": {"Te": 5.44, "Zr": 1.81}, "method": "Learned potentials made this structure. NEP89 quenched the two films, and PET-MAD relaxed them, and then, with every mass set to 25 u, melted the middle of the stack at 5000 K, held it at 3200 K for 4.5 ps, cooled it to 1400 K in 9 ps and then to 100 K, and relaxed it. r²SCAN at 500 eV (PAW, Γ point, dipole correction) then relaxed it for up to 12 steps, towards 0.12 eV/Å. Atoms tagged 0 stayed where the potentials put them, and those tagged 2 moved as one body. The undoped stacks' and crystalline oxides' values were calculated beforehand in the DFT code, with the same PAW files. A threshold shift is the vacuum step of a blank, which is the same stack with a layer of HfO₂, less this stack's.", "check_against_measurements": "This method missed its check: for six elements, differences between mean shifts were 0.32 V off, where 0.25 was allowed and predicting no change gives 0.44. That supports a large change's direction, and not its size. The other quantities are unchecked. No measured shift was compared for Te. No measured shift was compared for Zr.", "limits": "There is no silicon channel, gate metal or fixed charge, and the layer was put at the interface by hand. The potentials have no explicit long-range electrostatics. PET-MAD's energies favour large dipoles more than r²SCAN's do, so it probably exaggerates differences between layers. The slab's free faces can set its gap. The melt's height is fixed by an assumed volume for each oxide, which the added thickness mostly repeats.", "note": "This is one small glass. Its step scatters from glass to glass by 0.6 to 1.2 V, depending on the layer, so only the mean of many is a prediction. A state's shares are as the DFT code divides it among the atoms, and another division would give other shares.", "zero_of_the_shifts": "The blank only adds HfO₂ to HfO₂, which should shift nothing, yet its vacuum step lies 0.26 ± 0.05 V from that of the stack with no layer, for an unknown cause. So the zero of these shifts is unsure by about that much, and those from the blank were mostly more negative than the measured ones.", "threshold_shift_of_all_cells_V": {"mean": -0.697, "standard_error": 0.067, "cells": 126, "mean_from_the_stack_with_no_layer": -0.439}, "r2SCAN": {"vacuum_step_hafnia_less_silica_eV": -1.601, "slab_gap_eV": 3.795, "highest_filled_state_shares": {"Si": 0.0, "O": 0.94, "Hf": 0.02, "Te": 0.03, "Zr": 0.0}, "lowest_empty_state_shares": {"Si": 0.0, "O": 0.46, "Hf": 0.1, "Te": 0.36, "Zr": 0.07}, "threshold_shift_V": 0.334, "largest_force_left_eV_per_angstrom": 0.096, "dopants": {"Te": {"effective_coordination_number": 3.1, "oxygen_bond_angstrom": 1.906, "share_of_its_oxygens_on_Si": 0.11, "share_of_its_oxygens_on_Hf": 0.72}, "Zr": {"effective_coordination_number": 4.74, "oxygen_bond_angstrom": 2.032, "share_of_its_oxygens_on_Si": 0.5, "share_of_its_oxygens_on_Hf": 0.2}}, "Si_O_Si_bridges": 44, "oxygens_on_one_Si": 8, "O_O_bonds": 0}, "structure_from_the_learned_potentials": {"cell_angstrom": [10.5, 10.5, 30.0], "elements": "Si O Si O O O O O O Si O O Si O O O Si O O O Si O O O Si O O O O O Si O Si Si Si Si Si Si O O O O O Si Si O O O Si O O Si O Si Si O O Si O Si O O O O Si O O O O O Si O O O O Hf O O O O Hf O O Hf O Hf Hf O O O O O Hf O Hf O Hf O Hf Hf Hf O Hf O Hf O Hf O Hf O O Hf O O Hf O Hf O O O O O O Hf Hf Hf Hf O O O O Hf O O O O O O O O O Hf O O O O Te O O O Te O O O Zr O O Te O O O O Te O Te Zr Te O", "tags": "110101100111101110000000111110101111000111001001001010011001101110010001122221121222121211112112111212122211222112112211121112211222222211112212111111111111111111111111", "positions_angstrom": [[9.324, 3.951, 12.937], [8.804, 2.444, 12.652], [9.562, 9.841, 6.596], [8.203, 5.037, 12.447], [8.583, 8.67, 5.988], [0.203, 4.164, 12.103], [4.063, 1.855, 11.532], [3.155, 3.699, 8.151], [9.185, 4.072, 5.891], [2.509, 6.51, 10.781], [4.029, 10.242, 10.006], [2.382, 10.414, 12.024], [6.458, 7.698, 9.588], [2.905, 9.26, 7.883], [4.93, 7.933, 9.046], [6.078, 3.106, 10.412], [3.617, 8.867, 9.272], [1.441, 1.63, 7.586], [7.373, 2.01, 6.07], [2.531, 6.176, 7.601], [7.741, 3.559, 6.522], [5.068, 5.57, 7.88], [2.299, 7.861, 5.66], [6.284, 1.317, 8.342], [3.87, 0.24, 11.538], [1.126, 3.286, 9.853], [0.21, 9.667, 13.244], [2.739, 0.961, 16.399], [7.729, 2.35, 17.316], [8.574, 0.166, 7.613], [4.214, 5.822, 13.005], [7.752, 3.458, 8.178], [5.873, 8.566, 12.417], [7.068, 2.442, 9.29], [5.222, 2.963, 11.811], [8.942, 1.251, 11.52], [7.122, 0.737, 7.086], [2.515, 6.272, 5.983], [0.587, 4.054, 7.606], [4.87, 9.86, 12.497], [6.014, 2.217, 13.025], [3.591, 5.584, 9.993], [2.121, 0.061, 5.682], [1.067, 1.28, 6.018], [8.371, 5.93, 11.046], [4.037, 5.784, 5.506], [10.129, 0.573, 5.683], [0.032, 0.966, 11.293], [3.575, 5.255, 8.435], [0.416, 9.106, 7.107], [9.901, 4.121, 14.493], [7.108, 8.424, 6.687], [9.06, 7.312, 11.558], [5.492, 5.781, 6.32], [1.964, 9.177, 6.557], [7.02, 6.27, 10.19], [2.777, 6.242, 12.348], [1.657, 3.068, 8.323], [7.347, 8.009, 8.246], [0.315, 4.538, 10.529], [9.294, 4.956, 10.099], [6.373, 9.893, 6.527], [2.636, 8.035, 10.276], [1.076, 5.946, 10.354], [0.943, 0.399, 12.523], [0.985, 2.749, 5.308], [1.237, 5.369, 5.435], [8.268, 1.758, 10.141], [6.233, 7.219, 6.054], [6.572, 4.59, 5.994], [0.334, 4.105, 6.006], [4.734, 4.42, 12.321], [0.313, 3.697, 16.985], [2.357, 8.283, 22.871], [0.594, 3.349, 24.686], [4.106, 7.169, 23.158], [5.851, 5.762, 22.672], [0.792, 9.714, 20.783], [3.617, 3.642, 16.772], [7.61, 0.542, 24.623], [5.556, 0.641, 20.487], [4.102, 3.353, 24.684], [0.6, 0.54, 24.629], [4.099, 1.918, 23.16], [7.144, 7.968, 17.259], [0.606, 7.166, 23.164], [9.665, 0.456, 20.617], [7.598, 3.352, 24.682], [0.466, 8.063, 17.26], [9.518, 7.6, 14.771], [0.749, 1.736, 21.022], [4.944, 6.307, 17.095], [9.348, 4.502, 24.259], [5.739, 2.204, 19.07], [7.78, 2.697, 19.225], [2.344, 0.506, 22.674], [0.47, 8.292, 19.372], [5.354, 1.644, 15.916], [7.614, 8.023, 19.274], [2.348, 4.501, 24.259], [2.428, 0.574, 20.398], [5.85, 3.034, 22.864], [9.25, 5.585, 20.49], [4.098, 5.793, 24.626], [0.596, 1.916, 23.157], [4.112, 8.601, 24.686], [8.789, 3.688, 16.437], [0.466, 6.922, 20.968], [5.851, 4.503, 24.253], [7.605, 8.602, 24.684], [5.856, 8.286, 22.863], [4.246, 8.65, 19.121], [0.545, 4.43, 20.585], [9.349, 5.762, 22.679], [2.148, 5.702, 20.42], [1.539, 9.959, 18.477], [9.359, 9.754, 24.255], [9.359, 8.284, 22.871], [2.55, 7.523, 19.551], [3.988, 1.723, 21.104], [7.574, 5.347, 16.803], [0.61, 8.598, 24.692], [3.526, 8.672, 17.121], [4.155, 1.901, 17.567], [0.707, 3.244, 18.933], [7.601, 1.918, 23.153], [5.858, 9.751, 24.254], [7.088, 4.503, 20.308], [3.902, 9.555, 20.858], [5.853, 0.509, 22.672], [7.597, 5.794, 24.631], [7.606, 7.169, 23.159], [4.102, 0.542, 24.628], [2.347, 3.03, 22.874], [9.354, 0.508, 22.668], [2.342, 5.758, 22.676], [9.108, 9.381, 19.465], [7.866, 7.056, 21.012], [5.621, 6.998, 19.562], [2.089, 5.044, 18.53], [0.6, 5.791, 24.636], [2.357, 9.751, 24.26], [7.006, 8.599, 13.568], [9.348, 3.036, 22.866], [1.23, 1.656, 13.53], [8.308, 10.427, 12.146], [2.02, 9.71, 16.617], [2.39, 2.152, 18.913], [7.615, 1.387, 20.864], [6.249, 9.457, 19.587], [5.423, 5.08, 19.522], [9.645, 1.754, 19.104], [4.138, 0.221, 18.798], [6.524, 8.646, 10.91], [8.973, 8.69, 12.982], [9.12, 4.209, 18.873], [5.16, 7.1, 12.616], [0.911, 2.679, 15.124], [1.512, 6.238, 15.569], [9.887, 1.765, 15.63], [9.389, 6.877, 18.956], [4.061, 5.631, 14.602], [10.287, 6.647, 16.184], [7.406, 3.439, 14.915], [6.495, 6.692, 16.05], [3.193, 5.461, 16.464], [6.776, 1.7, 14.685], [4.072, 5.114, 20.817]]}, "structure_after_r2SCAN": {"cell_angstrom": [10.5, 10.5, 30.0], "elements": "Si O Si O O O O O O Si O O Si O O O Si O O O Si O O O Si O O O O O Si O Si Si Si Si Si Si O O O O O Si Si O O O Si O O Si O Si Si O O Si O Si O O O O Si O O O O O Si O O O O Hf O O O O Hf O O Hf O Hf Hf O O O O O Hf O Hf O Hf O Hf Hf Hf O Hf O Hf O Hf O Hf O O Hf O O Hf O Hf O O O O O O Hf Hf Hf Hf O O O O Hf O O O O O O O O O Hf O O O O Te O O O Te O O O Zr O O Te O O O O Te O Te Zr Te O", "tags": "110101100111101110000000111110101111000111001001001010011001101110010001122221121222121211112112111212122211222112112211121112211222222211112212111111111111111111111111", "positions_angstrom": [[9.182, 4.074, 12.882], [8.739, 2.513, 12.7], [9.562, 9.841, 6.596], [8.023, 5.023, 12.239], [8.583, 8.67, 5.988], [0.082, 4.198, 12.049], [4.002, 1.87, 11.478], [3.155, 3.699, 8.151], [9.185, 4.072, 5.891], [2.472, 6.507, 10.745], [4.069, 10.24, 9.954], [2.334, 10.386, 11.859], [6.422, 7.702, 9.543], [2.905, 9.26, 7.883], [4.904, 7.92, 9.007], [6.045, 3.106, 10.373], [3.611, 8.863, 9.259], [1.441, 1.63, 7.586], [7.373, 2.01, 6.07], [2.531, 6.176, 7.601], [7.741, 3.559, 6.522], [5.068, 5.57, 7.88], [2.299, 7.861, 5.66], [6.284, 1.317, 8.342], [3.837, 0.252, 11.466], [1.111, 3.29, 9.847], [0.2, 9.567, 13.12], [2.315, 1.534, 16.211], [7.671, 2.612, 17.105], [8.574, 0.166, 7.613], [4.208, 5.848, 12.894], [7.752, 3.458, 8.178], [5.831, 8.589, 12.325], [7.068, 2.447, 9.284], [5.185, 2.957, 11.758], [8.931, 1.34, 11.563], [7.122, 0.737, 7.086], [2.515, 6.272, 5.983], [0.587, 4.054, 7.606], [4.817, 9.868, 12.446], [5.97, 2.15, 12.94], [3.579, 5.586, 9.989], [2.121, 0.061, 5.682], [1.067, 1.28, 6.018], [8.305, 5.922, 10.894], [4.037, 5.784, 5.506], [10.129, 0.573, 5.683], [0.031, 1.096, 11.406], [3.575, 5.255, 8.435], [0.416, 9.106, 7.107], [9.61, 4.536, 14.378], [7.108, 8.424, 6.687], [9.004, 7.292, 11.428], [5.492, 5.781, 6.32], [1.964, 9.177, 6.557], [6.936, 6.252, 10.087], [2.734, 6.229, 12.308], [1.657, 3.068, 8.323], [7.347, 8.009, 8.246], [0.266, 4.546, 10.476], [9.272, 4.973, 9.968], [6.373, 9.893, 6.527], [2.628, 8.035, 10.258], [1.048, 5.945, 10.304], [0.956, 0.352, 12.518], [0.985, 2.749, 5.308], [1.237, 5.369, 5.435], [8.282, 1.817, 10.158], [6.233, 7.219, 6.054], [6.572, 4.59, 5.994], [0.334, 4.105, 6.006], [4.707, 4.407, 12.292], [0.323, 3.879, 16.828], [2.285, 8.783, 22.598], [0.522, 3.85, 24.413], [4.034, 7.67, 22.885], [5.779, 6.263, 22.399], [0.735, 10.169, 20.492], [3.644, 4.021, 16.638], [7.538, 1.043, 24.35], [5.477, 1.012, 20.246], [4.03, 3.854, 24.411], [0.528, 1.041, 24.356], [4.027, 2.419, 22.886], [7.15, 8.219, 16.967], [0.534, 7.667, 22.891], [9.577, 0.861, 20.366], [7.526, 3.852, 24.409], [0.475, 8.357, 16.976], [9.337, 7.711, 14.686], [0.652, 2.206, 20.742], [4.866, 6.789, 16.858], [9.276, 5.002, 23.986], [5.622, 2.565, 18.794], [7.667, 3.096, 18.964], [2.272, 1.006, 22.401], [0.363, 8.734, 19.084], [5.161, 1.764, 15.74], [7.521, 8.446, 18.965], [2.276, 5.002, 23.986], [2.372, 1.019, 20.175], [5.778, 3.534, 22.591], [9.188, 6.038, 20.233], [4.026, 6.293, 24.352], [0.524, 2.416, 22.884], [4.04, 9.102, 24.413], [8.791, 3.916, 16.158], [0.383, 7.394, 20.693], [5.779, 5.003, 23.98], [7.533, 9.102, 24.411], [5.784, 8.786, 22.59], [4.157, 9.075, 18.813], [0.511, 4.91, 20.336], [9.277, 6.262, 22.405], [2.08, 6.182, 20.133], [1.27, 10.414, 18.104], [9.287, 10.255, 23.982], [9.287, 8.784, 22.598], [2.464, 8.037, 19.305], [3.941, 2.161, 20.841], [7.488, 5.553, 16.611], [0.538, 9.099, 24.418], [3.359, 9.204, 16.829], [4.072, 2.279, 17.371], [0.574, 3.556, 18.807], [7.529, 2.418, 22.88], [5.786, 10.252, 23.981], [6.977, 4.936, 20.024], [3.914, 9.967, 20.609], [5.781, 1.01, 22.399], [7.525, 6.295, 24.358], [7.534, 7.669, 22.885], [4.03, 1.043, 24.354], [2.275, 3.53, 22.601], [9.282, 1.009, 22.395], [2.27, 6.258, 22.403], [9.012, 9.79, 19.235], [7.793, 7.518, 20.726], [5.539, 7.435, 19.313], [2.091, 5.582, 18.242], [0.528, 6.291, 24.363], [2.285, 10.252, 23.986], [6.953, 8.62, 13.483], [9.276, 3.537, 22.593], [1.411, 1.381, 13.698], [8.292, 10.485, 12.12], [1.769, 10.053, 16.314], [2.321, 2.582, 18.737], [7.524, 1.793, 20.596], [6.157, 9.917, 19.159], [5.326, 5.527, 19.267], [9.539, 2.128, 18.861], [3.907, 0.613, 18.578], [6.529, 8.678, 10.844], [8.91, 8.698, 12.828], [9.069, 4.579, 18.704], [5.128, 7.116, 12.436], [1.077, 2.705, 15.06], [1.486, 6.542, 15.284], [9.901, 2.012, 15.431], [9.317, 7.291, 18.67], [4.108, 5.777, 14.495], [10.292, 6.832, 16.004], [7.253, 3.54, 14.777], [6.477, 6.913, 15.803], [3.142, 5.825, 16.294], [6.699, 1.787, 14.639], [3.992, 5.604, 20.568]]}, "run_times": ["melt and quench of 2 cells with the learned potential PET-MAD, 64 runs (168 atoms): 2,189 to 7,628 s each on 4 vCPUs (AMD EPYC, Intel Xeon).", "r²SCAN relaxation, 128 runs (168 atoms): 124 to 956 s each on 16 vCPUs (AMD EPYC, Intel Xeon).", "HSE06 single point, 3 runs (168 atoms): 392 to 545 s each on 16 vCPUs (AMD EPYC)."]}